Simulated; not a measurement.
{"formula": "HfNiRu2B", "space_group": "P4/mmm", "property": "magnetic ground state among collinear orders", "method": {"name": "r²SCAN", "program": "dft", "known_error": "On metals of V to Ni other than oxides and halides in our tests, it told rightly whether a magnet has a net moment or is an antiferromagnet in 82 of 96, made strong magnets' net moments 14% too large on average, and gave moments to 13 of 22 that have no magnetic order. Its competing phases and elements may have used any of our builds. Put on one zero, their energies agreed within 0.13 meV per atom in nine of ten, but about one magnetic run in fifty ended in another state."}, "notes": ["The moments are spins alone, and a site's is that within a sphere whose radius is about 0.4 of its atom's shortest bond.", "The values with spin–orbit coupling rest on a further run, with no atom moved and the spins started along c. All the others leave it out.", "Moments that are too large can reverse the polarisation's sign, as they do in iron.", "In our tests r²SCAN made most magnetic metals' net moments too large, a few by over half. A weak moment can be several times too large, and even a large one may not be real."], "caution": "Some of these results are doubtful; see the notes after them.", "values": {"magnetic_order": "ferromagnetic", "kind_of_order_is_decided_in_this_method": true, "net_moment_μB_per_formula_unit": 0.93, "magnetisation_T": 0.17, "site_moments_μB": {"Hf": -0.07, "Ni": 0.38, "Ru": 0.31}, "spin_polarisation_at_fermi_level_percent": -68, "with_spin_orbit": {"sizes_of_spin_moments_μB": {"Ni": 0.38, "Ru": 0.33}, "net_spin_moment_μB_per_formula_unit": 0.97}, "without_it_on_the_same_k_points": {"sizes_of_spin_moments_μB": {"Ni": 0.38, "Ru": 0.33}, "net_spin_moment_μB_per_formula_unit": 0.97}, "list_of_orders": [{"order": "parallel spins", "energy_meV_per_magnetic_atom": 0}, {"order": "spins opposed in all of the Ni–Ni pairs at 3.83 Å and all at 4.12 Å (no moment on Ru)", "energy_meV_per_magnetic_atom": 17.7}, {"order": "spins opposed in none of the Ni–Ni pairs at 3.83 Å and half at 4.12 Å (0.1 μB on Ni and 0.2 μB on only half of the Ru)", "energy_meV_per_magnetic_atom": 20}, {"order": "no moments", "energy_meV_per_magnetic_atom": 21}]}, "structure": {"cell": {"a": 4.124, "c": 3.826}, "sites": [["Hf", "1a", 0, 0, 0], ["Ni", "1c", 0.5, 0.5, 0], ["Ru", "2e", 0, 0.5, 0.5], ["B", "1d", 0.5, 0.5, 0.5]], "relaxed_in": "r²SCAN", "starting_structure": "a calculated one from the Alexandria database"}, "ground_state": {"method": "r²SCAN", "program": "dft", "energy_above_hull_meV_per_atom": 35}, "notes_on_the_results": {"notes": ["By their coarse meshes of k-points, the list's energies can be several meV off.", "The polarisation is averaged over about 0.1 eV, and is negative since it favours the minority spin.", "DFT often gives a metal weak moments that the real one lacks, so this one's may not be real.", "This is the lowest state found from nine collinear starts. The list's distances and energies, per Ni or Ru atom, are from rougher runs with fewer k-points, on the structure relaxed from parallel spins. With the full k-points, and relaxed only where that promised a gain, the best other state lies 17.9 meV per Ni or Ru atom higher."]}}